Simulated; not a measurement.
{"formula": "Hf2Co2Ir2ZnAl", "space_group": "P-4m2", "property": "magnetic moments under pressure", "method": {"name": "r²SCAN, from cells of slightly less and more volume with the shape and atoms relaxed, at 0 K", "program": "dft", "known_error": "In our tests of r²SCAN on three strongly magnetic metals, the net moment's fall with pressure was within 12% of the measured one in two of them, but three times too small in YFe₂, and in 29 crystals whose d ln m/d ln V was 1 or more, another meta-GGA found no magnetic order in half, and typically differed by a factor of two in the rest."}, "notes": ["The values leave out spin–orbit coupling.", "The remaining notes are on the crystal's structure and ground state.", "r²SCAN puts the magnetic metals Cr, Fe and Co too low in energy beside many of their compounds, so one that has been made can seem unstable, most of all where that element is among its competing phases.", "r²SCAN can give a metal moments that are too large, or that the real one lacks, and can choose the wrong order."], "values": {"log_moment_slope_with_log_volume": 1.63, "hydrostatic_bulk_modulus_GPa": 190}, "structure": {"cell": {"a": 4.37, "c": 6.177}, "sites": [["Hf", "1a", 0, 0, 0], ["Hf", "1c", 0.5, 0.5, 0.5], ["Co", "2g", 0, 0.5, 0.2508], ["Ir", "2g", 0, 0.5, 0.7445], ["Zn", "1b", 0.5, 0.5, 0], ["Al", "1d", 0, 0, 0.5]], "relaxed_in": "r²SCAN", "starting_structure": "a calculated one from the Open Quantum Materials Database"}, "ground_state": {"method": "r²SCAN", "program": "dft", "energy_above_hull_meV_per_atom": 35, "magnetic_order": "antiferromagnetic"}, "notes_on_the_results": {"notes": ["With 2% less and more volume (steps of 0.02 in ln V), and the shape and atoms relaxed, in the same magnetic order, the pressure changes by +3.97 and −3.63 GPa, which is a bulk modulus of 190 GPa. Each 1% of volume changes a by 0.33% and c by 0.34%.", "The integral of the spin density's size, which is 0.45 μB per atom, changes by −3.31% when squeezed and by +3.22% when stretched, so d ln m/d ln V is 1.63."]}, "run_times": {"this_property": ["r²SCAN relaxation in a fixed cell, 8 runs (16 atoms, 360 k-points, spin-polarised): from 49 s (1 step) to 2.4 min (4 steps) on 16 vCPUs (AMD EPYC), summing to 10 min."]}}